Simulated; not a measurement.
{"formula": "Pd2MnAl", "space_group": "P4/mmm", "property": "altermagnetism and spin splitting", "method": {"name": "r²SCAN", "program": "dft", "known_error": "Its classing of a given order agreed with a second analysis for all 137 antiferromagnets in our tests, so it is as sure as the calculated order and structure."}, "notes": ["In the calculated order, spins are opposed in all of the Mn–Mn pairs at 2.89 Å and in none at 4.09 Å. The real crystal's pattern can be another.", "The remaining notes are on the crystal's structure and ground state.", "r²SCAN can give a metal moments that are too large, or that the real one lacks, and can choose the wrong order."], "values": {"is_altermagnet": false, "largest_spin_moment_within_a_sphere_μB": 4.18}, "measured": ["Measured on Pd2MnAl (phase not stated): ordered moment 4.4 μB (for Mn, disordered, neutron diffraction).", "Measured on Pd2MnAl (cubic, Pm-3m): ordered moment 4.4 μB (for Mn, 4.2 K)."], "structure": {"cell": {"a": 2.89, "c": 6.944}, "sites": [["Pd", "2g", 0, 0, 0.2679], ["Mn", "1c", 0.5, 0.5, 0], ["Al", "1d", 0.5, 0.5, 0.5]], "relaxed_in": "r²SCAN", "starting_structure": "a calculated one from the Alexandria database"}, "ground_state": {"method": "r²SCAN", "program": "dft", "energy_above_hull_meV_per_atom": 5, "magnetic_order": "antiferromagnetic"}, "notes_on_the_results": {"notes": ["It isn't an altermagnet, since a translation takes one spin's atoms to the other's, which makes the two spins' bands the same at every k-point. None of the orders that were searched is one."]}}